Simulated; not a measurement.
{"formula": "Ni5Ir3", "space_group": "P4/mmm", "property": "orbital make-up of the electronic states", "method": {"name": "r²SCAN, with Löwdin's projections of the states", "program": "our DFT code", "known_error": "In our tests on 61 crystals, our DFT code and VASP agreed within 0.05 eV on a centre and 1 point on a share nine times in ten, but another choice of orbitals often changes a share by 10 to 60% of itself, and typically moves a centre by 0.1 eV, or by 0.3 for an early metal's d and 0.7 for a metal's p."}, "notes": ["Our DFT code projects the states on free atoms' orbitals, made orthogonal by Löwdin's method, and our own script averages over energy, so counts and shares are approximate.", "A shell's centre is the mean energy of the middle 80% of its filled states, over all its element's atoms, and its marks are the means around their 10% and 90% points. Its count includes its share of the bonds, so a formally empty shell has one too.", "Energies are from the Fermi level, and states are counted down to −12 eV. A shell may have gaps between its marks, so its centre is a mean and needn't be a level. Weight in a distant band can pull a mark far out, and the centre too.", "Densities of states are of both spins, and are converged to about 5%, except beside narrow peaks and in dips. Those at the Fermi level are averaged over about 0.1 eV, so beside a steep edge they take in its tail.", "The rest of the states lies in shells that aren't named, such as most elements' outer s, or in no orbital, as between the atoms. Most metals' empty p shells aren't projected on, so their neighbours' counts and shares take in part of that weight.", "These states are calculated without spin–orbit coupling, which would split Ir 5d.", "The remaining notes are on the crystal's structure and ground state.", "r²SCAN can give a metal moments that are too large, or that the real one lacks, and can choose the wrong order."], "values": {"filled_shells": {"Ni 3d": {"electrons_per_atom": 8.8, "centre_eV": -2.2, "lower_mark_eV": -4.1, "upper_mark_eV": -0.6}, "Ir 5d": {"electrons_per_atom": 7.9, "centre_eV": -3.95, "lower_mark_eV": -7.0, "upper_mark_eV": -0.8}}, "states_at_the_fermi_level_per_eV_per_atom": 1.21, "mean_states_per_eV_per_atom_in_ranges_from_the_fermi_level": {"−1.5 to 0 eV": 1.65, "−0.3 to 0 eV": 1.22, "0 to 0.3 eV": 1.11, "0 to 1.5 eV": 0.8}, "shares_at_the_fermi_level_percent": {"Ni 3d": 70, "Ir 5d": 25, "the rest": 5}, "states_at_the_fermi_level_per_eV_per_atom_of_its_element": {"Ni 3d": 1.35, "Ir 5d": 0.79}}, "structure": {"cell": {"a": 2.657, "c": 13.689}, "sites": [["Ni", "1a", 0, 0, 0], ["Ni", "2g", 0, 0, 0.2294], ["Ni", "2h", 0.5, 0.5, 0.1137], ["Ir", "1b", 0, 0, 0.5], ["Ir", "2h", 0.5, 0.5, 0.3585]], "relaxed_in": "r²SCAN", "starting_structure": "a calculated one from the Alexandria database"}, "ground_state": {"method": "r²SCAN", "program": "our DFT code", "energy_above_hull_meV_per_atom": 75, "magnetic_order": "ferromagnetic"}, "notes_on_the_results": {"notes": ["Within 1.5 eV of the Fermi level the density of states, per eV and atom and averaged over about 0.1 eV, is highest (2.37) at −1.10 eV. Within 1.5 eV of the Fermi level it is lowest (0.32) at the upper end of that range."]}, "run_times": {"this_property": ["Our DFT code, r²SCAN single point with density of states (8 atoms, 507 k-points, 3,125-point k-mesh for the density of states, spin-polarised): 37 s on 16 vCPUs (AMD EPYC)."]}}